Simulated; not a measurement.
{"formula": "AuScSnTe3", "space_group": "P2_1/m", "property": "Seebeck coefficient against doping and temperature", "of": {"carriers": "holes"}, "method": {"name": "Boltzmann equation at a constant relaxation time, on HSE06's bands with spin–orbit coupling, as our own script fitted them to its levels and r²SCAN's", "program": "The DFT code and BoltzTraP2 26.3.1", "known_error": "In our tests on 16 doped crystals with gaps under 1 eV in r²SCAN, it missed 66 measured coefficients by 20 μV/K in the median, and nine in ten by under 70."}, "notes": ["BoltzTraP2 interpolated the bands from 667 k-points that symmetry leaves distinct, and misses further points near the edges by about 3 meV.", "The undoped values hang on the gap, and the coefficient above all on the assumption that electrons and holes have the same relaxation time. At 300 K they hold only for a perfect crystal, since a real one's defects can outnumber so few carriers.", "Each mass is that of one parabolic band with as many holes and the same conductivity or Seebeck coefficient. Those are of the holes alone, and count the undoped crystal's own among them.", "The values without an axis are for grains of all orientations side by side. In so low a symmetry the axes are the conductivity's principal ones, which are found anew at each doping and temperature.", "While one sign of carrier conducts, the coefficient depends on how the relaxation time changes with energy, and not on its length. The second set of values has scattering in proportion to the density of states, which in doped crystals missed measurements by more, nearly always falling short, and sometimes had the wrong sign.", "The highest power factor is sought among the dopings of 10¹⁷ to 10²¹ per cm³ that give the coefficient the carriers' own sign, and leave the Fermi level within 0.5 eV of the gap.", "Doping only moves the Fermi level in the static crystal's bands, which is crude at 10²¹ per cm³. Phonon drag and polarons are left out, and whether the crystal can be so doped or so heated isn't calculated.", "The remaining notes are on the crystal's structure and ground state.", "Without spin–orbit coupling, a narrow gap in r²SCAN+rVV10 of a compound of Sb, Te, Hg or Tl can be too wide as well as too narrow."], "values": {"net_doping_per_cm3": [1e+18, 1e+19, 1e+20, 1e+21], "seebeck_coefficient_microvolt_per_K": {"300 K": [498, 303, 120, 19], "600 K": [458, 377, 186, 41], "900 K": [123, 300, 227, 64]}, "seebeck_coefficient_with_scattering_by_density_of_states_microvolt_per_K": {"300 K": [426, 238, 83, 26], "600 K": [419, 324, 138, 29], "900 K": [175, 285, 181, 38]}, "seebeck_coefficient_by_axis_microvolt_per_K": {"best conducting": {"300 K": [478, 324, 132, 24], "600 K": [515, 393, 199, 51], "900 K": [268, 362, 241, 75]}, "second": {"300 K": [522, 284, 106, 14], "600 K": [426, 356, 165, 29], "900 K": [3, 255, 202, 48]}, "third": {"300 K": [488, 294, 120, 7], "600 K": [360, 376, 189, 23], "900 K": [27, 201, 227, 45]}}, "conductivity_over_relaxation_time_1e18_per_ohm_m_s": {"300 K": [0.095, 0.95, 9.0, 42], "600 K": [0.1, 0.8, 7.5, 41], "900 K": [0.58, 0.9, 6.2, 39]}, "conductivity_over_relaxation_time_by_axis_1e18_per_ohm_m_s": {"best conducting": {"300 K": [0.12, 1.2, 13, 76], "600 K": [0.14, 1.2, 11, 74], "900 K": [0.76, 1.3, 10, 71]}, "second": {"300 K": [0.12, 1.2, 10, 32], "600 K": [0.11, 0.89, 7.8, 31], "900 K": [0.65, 0.91, 6.0, 29]}, "third": {"300 K": [0.042, 0.41, 3.7, 18], "600 K": [0.047, 0.34, 3.1, 17], "900 K": [0.34, 0.44, 2.7, 16]}}, "undoped_seebeck_coefficient_microvolt_per_K": {"300 K": 213, "600 K": 132, "900 K": 88}, "undoped_seebeck_coefficient_with_scattering_by_density_of_states_microvolt_per_K": {"300 K": 130, "600 K": 150, "900 K": 149}, "undoped_seebeck_coefficient_by_axis_microvolt_per_K": {"best conducting": {"300 K": 76, "600 K": -15, "900 K": 243}, "second": {"300 K": 333, "600 K": 304, "900 K": -44}, "third": {"300 K": 317, "600 K": 79, "900 K": 4}}, "undoped_conductivity_over_relaxation_time_1e18_per_ohm_m_s": {"300 K": 0.0001, "600 K": 0.056, "900 K": 0.57}, "undoped_conductivity_over_relaxation_time_by_axis_1e18_per_ohm_m_s": {"best conducting": {"300 K": 0.00014, "600 K": 0.069, "900 K": 0.73}, "second": {"300 K": 0.00012, "600 K": 0.069, "900 K": 0.65}, "third": {"300 K": 4.8e-05, "600 K": 0.03, "900 K": 0.33}}, "undoped_carriers_of_each_sign_per_cm3": {"300 K": 640000000000000.0, "600 K": 4.2e+17, "900 K": 5.3e+18}, "fermi_level_below_the_valence_band_top_eV": {"300 K": [-0.08, -0.02, 0.07, 0.29], "600 K": [-0.21, -0.1, 0.04, 0.28], "900 K": [-0.25, -0.19, -0.02, 0.28]}, "conductivity_mass_in_electron_masses": {"300 K": [0.3, 0.3, 0.31, 0.67], "600 K": [0.35, 0.35, 0.38, 0.69], "900 K": [0.43, 0.43, 0.45, 0.73]}, "seebeck_mass_in_electron_masses": {"300 K": [1.0, 1.0, 0.98, 0.64], "600 K": [0.95, 0.95, 0.92, 0.69], "900 K": [0.9, 0.9, 0.88, 0.73]}, "highest_power_factor_over_relaxation_time_1e10_W_per_m_K2_s": {"300 K": 14, "600 K": 26, "900 K": 35}, "doping_at_that_power_factor_per_cm3": {"300 K": 6e+19, "600 K": 1e+20, "900 K": 2e+20}, "seebeck_coefficient_at_that_power_factor_microvolt_per_K": {"300 K": 158, "600 K": 174, "900 K": 176}, "gap_of_these_bands_eV": 0.54}, "structure": {"cell": {"a": 8.104, "b": 4.185, "c": 10.332, "beta": 107.69}, "sites": [["Au", "2e", 0.1063, 0.25, 0.0992], ["Sc", "2e", 0.7151, 0.25, 0.6807], ["Sn", "2e", 0.3014, 0.25, 0.7866], ["Te", "2e", 0.0484, 0.25, 0.343], ["Te", "2e", 0.5667, 0.25, 0.3783], ["Te", "2e", 0.7021, 0.25, 0.9649]], "relaxed_in": "r²SCAN+rVV10", "starting_structure": "a calculated one from the Alexandria database"}, "ground_state": {"method": "r²SCAN+rVV10", "program": "dft", "energy_above_hull_meV_per_atom": 72, "magnetic_order": "none"}, "notes_on_the_results": {"notes": ["The bands are r²SCAN's, corrected by a fit to HSE06's own levels at 48 k-points. Near the edges the fit misses a point that is left out of it by about 18 meV, on average.", "The bands have a gap of 0.54 eV, against a gap of 0.29 eV in r²SCAN with spin–orbit coupling. HSE06 was made self-consistent on a thin k-mesh, which can widen a narrow gap by about 0.05 eV.", "Within 0.3 eV of their top, the valence bands have maxima at a point near k = (0.19, 0, −0.5) (2 valleys) and at the zone-boundary point k = (0, 0, 0.5) (one valley, 0.19 eV lower). Here k is in the reciprocal axes of the conventional cell. Near the valence band's top the fit misses one of HSE06's own levels by 31 meV, so a valley there may be only the fit's, and the holes' masses and coefficients may be well off. Valleys with a barrier of under 15 meV between them count as one.", "The undoped crystal's own electrons and holes change the coefficient by 10 μV/K or more up to 10¹⁸ per cm³ at 600 K and up to 10¹⁹ at 900 K, and the second set's often at heavier doping and lower temperature too. Those values hang on the gap, and on giving electrons and holes the same relaxation time."]}, "run_times": {"this_property": ["r²SCAN single point, 2 runs (12 atoms): 12 s (30 k-points) and 28 s (120 k-points) on 4 vCPUs (AMD EPYC).", "r²SCAN single point with band energies (12 atoms, 60 k-points, bands at 137 k-points): 14 s on 16 vCPUs (AMD EPYC).", "r²SCAN single point with band energies, 2 runs (12 atoms, 60 k-points): 19 s (bands at 11 k-points) and 28 s (bands at 33 k-points) on 4 vCPUs (AMD EPYC).", "r²SCAN+SOC single point with band energies, 16 runs (12 atoms, 60 k-points): from 13 s (bands at 16 k-points) to 97 s (bands at 60 k-points) on 16 vCPUs, summing to 13 min.", "Gaussian-process model of a hybrid's correction to the bands, 4 runs: 3 to 4 s each on 4 vCPUs (Intel Xeon), summing to 14 s.", "HSE06+SOC single point with band energies, 4 runs (12 atoms, 12 k-points, light settings): from 70 s (bands at 12 k-points) to 3.5 min (bands at 9 k-points) on 32 vCPUs, summing to 8.7 min.", "BoltzTraP2, band interpolation and Boltzmann transport (12 atoms, 9 bands, 667 irreducible k-points): 21 s on 4 vCPUs (Intel Xeon).", "BoltzTraP2, band interpolation and search for valleys (12 atoms, 9 bands, 667 irreducible k-points): 15 s on 4 vCPUs (Intel Xeon).", "Together these used 8.4 vCPU-hours."]}}